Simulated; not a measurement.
{"material": "amorphous Hf₃₆Zr₂₈Y₂₀Sc₁₆ oxide", "nominal_atomic_percent": {"Hf": 12.77, "O": 64.54, "Sc": 5.67, "Y": 7.09, "Zr": 9.93}, "how_its_cells_were_made": "The learned potential PET-MAD-S 1.6 cooled 6 melts of about 101 atoms (starting temperature 3900 to 4500 K) at 86 to 290 K/ps, with its pressure corrected to DFT's, to 45% of their starting temperature, and then to 300 K in a few ps. VASP, in r²SCAN+rVV10 without spin, then relaxed each glass's atoms and volume at 0 K. Springs kept the hot anions from pairing. So fast a quench leaves more disorder than a real glass has, and the composition may really crystallise or unmix.", "cell": "Number 5 of 6. One cell's values scatter about the glass's.", "atoms_in_the_cell": {"Hf": 13, "O": 64, "Sc": 5, "Y": 7, "Zr": 10}, "structure": {"method": "A learned potential's quench, last relaxed in r²SCAN+rVV10 by our DFT code.", "cubic_cell_side_angstrom": 10.894, "positions_angstrom": {"Hf": [[0.8, 2.2, 2.02], [1.77, 6.9, 1.05], [1.53, 4.68, 4.0], [2.88, 8.77, 8.51], [4.87, 6.08, 3.4], [0.46, 8.2, 6.06], [2.96, 3.22, 7.7], [9.94, 8.52, 8.89], [8.09, 7.64, 0.63], [1.89, 10.58, 0.65], [6.83, 4.75, 1.24], [6.25, 2.1, 9.21], [7.35, 10.37, 3.76]], "O": [[3.18, 5.77, 4.43], [0.9, 6.04, 2.64], [5.87, 4.56, 4.36], [9.61, 8.87, 0.06], [7.15, 1.56, 2.92], [2.93, 7.58, 10.35], [5.6, 7.35, 4.7], [3.11, 9.72, 4.62], [8.46, 10.22, 1.94], [8.83, 3.42, 5.53], [9.39, 7.3, 2.2], [4.0, 10.01, 7.27], [6.68, 3.75, 10.44], [2.08, 0.42, 2.68], [0.58, 6.14, 5.68], [6.71, 0.66, 7.7], [7.01, 6.03, 7.36], [2.03, 1.72, 0.43], [4.71, 1.48, 2.11], [8.43, 5.66, 0.35], [9.5, 8.13, 6.93], [10.67, 1.37, 3.61], [5.06, 4.21, 2.07], [3.99, 1.5, 4.6], [5.66, 10.37, 4.96], [4.21, 7.16, 7.93], [3.68, 7.04, 1.99], [2.32, 3.34, 2.73], [10.0, 10.52, 8.99], [5.78, 9.68, 2.52], [4.89, 1.36, 10.38], [8.53, 0.7, 4.94], [3.75, 9.89, 1.13], [8.45, 8.84, 4.2], [0.78, 10.18, 6.72], [7.63, 1.06, 10.38], [0.13, 6.2, 0.07], [2.48, 8.0, 6.44], [2.48, 1.32, 6.92], [4.0, 3.74, 9.45], [1.06, 8.8, 1.44], [4.07, 4.69, 6.83], [1.93, 10.39, 9.5], [6.38, 2.18, 5.48], [0.3, 9.17, 4.29], [2.0, 5.19, 8.33], [6.66, 8.94, 0.06], [4.87, 2.4, 7.59], [10.83, 0.39, 1.06], [10.77, 3.54, 0.7], [8.21, 4.04, 2.45], [1.72, 3.8, 5.9], [10.18, 1.76, 7.14], [4.69, 9.09, 9.58], [1.16, 2.75, 8.73], [8.15, 7.46, 9.36], [5.55, 6.46, 10.23], [6.4, 8.7, 6.94], [10.62, 3.84, 3.35], [6.4, 6.72, 1.85], [2.48, 5.03, 0.19], [10.07, 4.83, 8.67], [0.86, 8.01, 8.4], [7.57, 3.23, 7.93]], "Sc": [[3.73, 5.72, 9.48], [4.46, 8.67, 5.81], [2.61, 5.98, 6.51], [10.03, 5.22, 1.8], [9.24, 10.89, 10.89]], "Y": [[3.75, 2.99, 0.63], [1.42, 0.31, 4.86], [6.11, 0.21, 0.82], [6.08, 4.21, 6.49], [8.01, 5.12, 9.1], [10.63, 3.97, 6.79], [7.64, 7.51, 5.76]], "Zr": [[8.17, 1.6, 6.69], [0.8, 0.73, 8.13], [10.15, 9.1, 2.56], [4.8, 8.13, 0.63], [6.08, 7.91, 8.72], [4.81, 0.76, 6.42], [0.74, 4.5, 9.97], [5.48, 2.61, 3.65], [4.04, 10.66, 3.17], [8.96, 2.52, 3.77]]}}, "density": {"method": "The volume that VASP's r²SCAN+rVV10 gave after the learned potential's quench.", "known_error": "It was 4% from the measured density (root mean square) in 45 oxide glasses and dense films.", "g_per_cm3": 6.56}, "thermal_conductivity": {"method": "Calculated by the harmonic theory of Allen and Feldman, in r²SCAN+rVV10 without spin, by our plane-wave PAW DFT code. That relaxed the cell's atoms again at its volume, to 0.003 eV/Å, and found its force constants by perturbation theory, at 500 eV and Γ. They were interpolated to 4×4×4 wavevectors, with the long-ranged forces of the Born charges. A mode's diffusivity sums its couplings to the others by the heat flux, and we gave that sum's delta function a Gaussian's standard deviation of 1.1 meV, which is four spacings of the lower half of the modes. The modes have Bose–Einstein statistics, and the structure is frozen at every temperature. Anharmonicity, the long free paths of sound waves, any electrons' heat and a film's interfaces are left out.", "known_error": "It usually reads low, and it failed its check on films. For about 55 bulk oxide glasses at room temperature, it gave a median 0.8 of the measured value, and 0.65 to 1.1 for eight in ten. About a quarter of those were measured as diffusivities, which we multiplied by our own heat capacities. For 19 oxide and nitride films the median was 0.8 too, but that range was 0.5 to 1.6, and it predicted the changes between one laboratory's films no better than assuming none. In–Zn and In–Ga–Zn oxides read 0.45 to 0.75, and no oxide of Hf or Zr could be checked. Other temperatures are nearly unchecked, and the cold values can be much lower still, as Si₃N₄'s was at 100 K.", "at_300_k_w_per_m_k": 0.824, "along_x_y_and_z_at_300_k_w_per_m_k": [0.839, 0.767, 0.865], "by_temperature_w_per_m_k": {"100 K": 0.398, "150 K": 0.56, "200 K": 0.68, "250 K": 0.764, "300 K": 0.824, "400 K": 0.897, "500 K": 0.937, "600 K": 0.961}}, "dielectric_response": {"method": "Perturbation theory in r²SCAN+rVV10 by our DFT code, on a shifted 2×2×2 mesh, with the ions' part from the harmonic modes at Γ. One soft mode can dominate that part in a cell.", "known_error": "These weren't themselves checked against measurements. In 356 oxide cells both constants were a median 2% above those of a method in VASP, whose static constant erred by about 25% against measured oxides. That one was 1.6 to 1.8 times too high for five of nine films with much La or Zr, and only 0.4 to 0.6 of the four highest measured constants, those of Nb₂O₅, SrTa₂O₆, LaLuO₃ and a bismuth borate.", "electronic_dielectric_constant": 4.25, "static_dielectric_constant": 21.1, "mean_born_charges_e": {"Hf": 4.94, "O": -2.48, "Sc": 3.68, "Y": 3.84, "Zr": 4.93}}, "notes_on_the_results": {"remarks": ["1 of the 6 melts showed Bragg peaks at first, and ended amorphous only when cooled again, faster."]}, "run_times": ["r²SCAN+rVV10 relaxation, perturbation theory with a field and Allen–Feldman sums in our DFT code (99 atoms): 864 s on 16 vCPUs (AMD EPYC)."]}